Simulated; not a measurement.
{"material": "Si₀.₂₈₁₂₅Ge₀.₇₁₈₇₅/Si₀.₉₆₈₇₅Ge₀.₀₃₁₂₅ on Si(001)", "family": "junctions of silicon, germanium and tin", "design": {"substrate": "Si", "face": "001", "first": "Si0.28125Ge0.71875", "second": "Si0.96875Ge0.03125"}, "junction": "Si₀.₂₈₁₂₅Ge₀.₇₁₈₇₅/Si₀.₉₆₈₇₅Ge₀.₀₃₁₂₅ on Si(001)", "substrate": "Si", "face": "001", "method": "VASP. Each layer is strained to the substrate's lattice and relaxed in r²SCAN+rVV10. Its band edges are HSE06's, plus the shift that spin–orbit coupling gives the valence edge in r²SCAN. A superlattice of the two, relaxed in r²SCAN, lines them up. An alloy's conduction edge is the centre of its lowest unfolded valley. Its valence edge comes from the centre of its cell's three top levels, split again by the standard three-band formula, with its parents' calculated splitting under this strain and the cell's own strength of spin–orbit coupling.", "check_against_measurements": {"summary": "Against 19 measured junctions on (001), the barrier for holes missed by 0.10 eV on average, which passed narrowly. Most were measured by only one laboratory each, 17 have pure silicon as one side, and only three differ in tin, by up to 10%. The four barriers for electrons all join silicon to alloys with at most 35% germanium, so those in germanium-rich or tin alloys are unchecked, as are junctions of germanium with its tin alloys, the (110) face and the gaps.", "properties": {"barrier for holes": {"bar": "met", "least_change_taken_as_resolved": "0.2 eV"}, "barrier for electrons": {"bar": "missed, with only four measured junctions against the six needed, though those were 0.05 eV off on average", "least_change_taken_as_resolved": "0.2 eV"}}}, "limits": "The atoms are at rest and the interfaces abrupt. Each layer is taken as coherent and uniform, whether or not it could be grown so. This method's gaps are mostly too small, by up to about 0.3 eV in cubic III–V compounds, 0.5 in cubic II–VI ones and 0.9 in ZnO, so it can close a narrow gap that is really open. Against the centre of the top levels in cells of 256 atoms, in r²SCAN without spin–orbit coupling, an alloy's valence edge was mostly within 0.04 eV, but up to 0.12 too low in alloys of very unlike anions, whose highest, partly localised level lay up to 0.18 above it. The small cell also mixes the valleys, so the conduction edge can lie 0.3 eV above the cell's lowest level, and is then uncertain by about 0.1.", "definition": "A barrier is the step in energy that a carrier meets in passing from the first layer into the second, as the mean of the superlattice's two interfaces. For electrons it is the second layer's conduction edge less the first's, and for holes the first layer's valence edge less the second's.", "barriers_eV": {"HSE06": {"electrons": -0.253, "holes": 0.662}, "HSE06 with spin–orbit coupling": {"electrons": -0.253, "holes": 0.72}}, "alignment_as_calculated": "of type II, with electrons in the second layer and holes in the first, whose edges lie 0.38 eV apart", "first_layer": {"material": "Si0.28125Ge0.71875", "cell": "one special quasirandom structure of 32 atoms", "unstrained_a_by_Vegards_law_A": 5.589, "mean_strain_in_plane_percent": -2.81, "strain_along_growth_axis_percent": 1.82, "mean_tensile_stress_in_plane_GPa": -4.6, "mean_bond_lengths_A": {"Ge–Ge": 2.412, "Si–Ge": 2.372, "Si–Si": 2.338}, "band_gap_eV": {"HSE06": 0.706, "HSE06 with spin–orbit coupling": 0.63}, "HSE06_valleys_above_conduction_edge_eV": {"Δ": [0.0, 0.0, 0.41], "X": [0.17, 0.14, 0.51], "L": [0.4, 0.41, 0.38, 0.4], "Γ": [1.32]}, "splitting_of_top_two_valence_bands_from_its_parents_under_this_strain_eV": 0.122, "small_cells_own_highest_level_above_the_valence_edge_eV": -0.002, "structure_before_relaxing": {"cell_A": [[7.682, 0.0, 0.0], [0.0, 7.682, 0.0], [0.0, 0.0, 11.481]], "symbols": ["Si", "Si", "Si", "Ge", "Ge", "Si", "Ge", "Ge", "Ge", "Ge", "Ge", "Si", "Ge", "Ge", "Ge", "Si", "Ge", "Si", "Ge", "Ge", "Ge", "Ge", "Ge", "Ge", "Si", "Ge", "Ge", "Ge", "Ge", "Ge", "Ge", "Si"], "positions_A": [[0.0, 0.0, 0.718], [1.92, 0.0, 2.153], [1.92, 1.92, 3.588], [0.0, 1.92, 5.023], [0.0, 0.0, 6.458], [1.92, 0.0, 7.893], [1.92, 1.92, 9.329], [0.0, 1.92, 10.764], [0.0, 3.841, 0.718], [1.92, 3.841, 2.153], [1.92, 5.762, 3.588], [0.0, 5.762, 5.023], [0.0, 3.841, 6.458], [1.92, 3.841, 7.893], [1.92, 5.762, 9.329], [0.0, 5.762, 10.764], [3.841, 0.0, 0.718], [5.762, 0.0, 2.153], [5.762, 1.92, 3.588], [3.841, 1.92, 5.023], [3.841, 0.0, 6.458], [5.762, 0.0, 7.893], [5.762, 1.92, 9.329], [3.841, 1.92, 10.764], [3.841, 3.841, 0.718], [5.762, 3.841, 2.153], [5.762, 5.762, 3.588], [3.841, 5.762, 5.023], [3.841, 3.841, 6.458], [5.762, 3.841, 7.893], [5.762, 5.762, 9.329], [3.841, 5.762, 10.764]]}, "structure_after_relaxing": {"cell_A": [[7.682, 0.0, 0.0], [0.0, 7.682, 0.0], [0.0, 0.0, 11.381]], "symbols": ["Si", "Si", "Si", "Ge", "Ge", "Si", "Ge", "Ge", "Ge", "Ge", "Ge", "Si", "Ge", "Ge", "Ge", "Si", "Ge", "Si", "Ge", "Ge", "Ge", "Ge", "Ge", "Ge", "Si", "Ge", "Ge", "Ge", "Ge", "Ge", "Ge", "Si"], "positions_A": [[0.006, -0.025, 0.741], [1.894, 0.012, 2.13], [1.919, 1.895, 3.512], [0.029, 1.912, 4.943], [0.029, -0.026, 6.401], [1.918, -0.013, 7.836], [1.916, 1.889, 9.237], [0.005, 1.88, 10.7], [0.009, 3.863, 0.689], [1.943, 3.827, 2.13], [1.894, 5.788, 3.547], [0.004, 5.77, 4.968], [0.004, 3.867, 6.366], [1.911, 3.853, 7.837], [1.92, 5.793, 9.287], [0.009, 5.797, 10.702], [3.837, -0.027, 0.746], [5.789, -0.012, 2.106], [5.762, 1.891, 3.513], [3.811, 1.905, 4.942], [3.81, 0.001, 6.424], [5.762, -0.009, 7.831], [5.766, 1.917, 9.26], [3.836, 1.935, 10.699], [3.831, 3.869, 0.696], [5.739, 3.854, 2.104], [5.789, 5.793, 3.551], [3.838, 5.776, 4.968], [3.838, 3.839, 6.391], [5.771, 3.851, 7.832], [5.762, 5.767, 9.312], [3.831, 5.751, 10.702]]}}, "second_layer": {"material": "Si0.96875Ge0.03125", "cell": "one special quasirandom structure of 32 atoms", "unstrained_a_by_Vegards_law_A": 5.439, "mean_strain_in_plane_percent": -0.13, "strain_along_growth_axis_percent": 0.04, "mean_tensile_stress_in_plane_GPa": -0.2, "mean_bond_lengths_A": {"Si–Ge": 2.384, "Si–Si": 2.351}, "band_gap_eV": {"HSE06": 1.116, "HSE06 with spin–orbit coupling": 1.097}, "HSE06_valleys_above_conduction_edge_eV": {"Δ": [0.0, 0.0, 0.01], "X": [0.12, 0.12, 0.14], "L": [1.07, 1.07, 1.07, 1.07], "Γ": [2.16]}, "splitting_of_top_two_valence_bands_from_its_parents_under_this_strain_eV": 0.011, "small_cells_own_highest_level_above_the_valence_edge_eV": -0.001, "structure_before_relaxing": {"cell_A": [[7.682, 0.0, 0.0], [0.0, 7.682, 0.0], [0.0, 0.0, 10.891]], "symbols": ["Si", "Si", "Si", "Si", "Si", "Si", "Si", "Si", "Si", "Si", "Si", "Si", "Si", "Si", "Si", "Si", "Si", "Si", "Si", "Si", "Si", "Si", "Si", "Si", "Si", "Si", "Si", "Si", "Si", "Ge", "Si", "Si"], "positions_A": [[0.0, 0.0, 0.681], [1.92, 0.0, 2.042], [1.92, 1.92, 3.403], [0.0, 1.92, 4.765], [0.0, 0.0, 6.126], [1.92, 0.0, 7.488], [1.92, 1.92, 8.849], [0.0, 1.92, 10.21], [0.0, 3.841, 0.681], [1.92, 3.841, 2.042], [1.92, 5.762, 3.403], [0.0, 5.762, 4.765], [0.0, 3.841, 6.126], [1.92, 3.841, 7.488], [1.92, 5.762, 8.849], [0.0, 5.762, 10.21], [3.841, 0.0, 0.681], [5.762, 0.0, 2.042], [5.762, 1.92, 3.403], [3.841, 1.92, 4.765], [3.841, 0.0, 6.126], [5.762, 0.0, 7.488], [5.762, 1.92, 8.849], [3.841, 1.92, 10.21], [3.841, 3.841, 0.681], [5.762, 3.841, 2.042], [5.762, 5.762, 3.403], [3.841, 5.762, 4.765], [3.841, 3.841, 6.126], [5.762, 3.841, 7.488], [5.762, 5.762, 8.849], [3.841, 5.762, 10.21]]}, "structure_after_relaxing": {"cell_A": [[7.682, 0.0, 0.0], [0.0, 7.682, 0.0], [0.0, 0.0, 10.882]], "symbols": ["Si", "Si", "Si", "Si", "Si", "Si", "Si", "Si", "Si", "Si", "Si", "Si", "Si", "Si", "Si", "Si", "Si", "Si", "Si", "Si", "Si", "Si", "Si", "Si", "Si", "Si", "Si", "Si", "Si", "Ge", "Si", "Si"], "positions_A": [[0.003, 0.0, 0.685], [1.92, 0.0, 2.04], [1.92, 1.917, 3.396], [0.004, 1.917, 4.756], [0.001, -0.0, 6.122], [1.92, 0.0, 7.482], [1.92, 1.92, 8.841], [0.004, 1.917, 10.207], [-0.0, 3.841, 0.68], [1.92, 3.841, 2.04], [1.92, 5.765, 3.396], [0.004, 5.765, 4.756], [0.024, 3.841, 6.102], [1.92, 3.841, 7.481], [1.92, 5.762, 8.841], [0.004, 5.765, 10.207], [3.838, 0.0, 0.685], [5.762, 0.0, 2.041], [5.762, 1.921, 3.401], [3.837, 1.917, 4.756], [3.84, -0.0, 6.122], [5.762, -0.0, 7.483], [5.762, 1.897, 8.862], [3.837, 1.917, 10.207], [3.841, 3.841, 0.68], [5.762, 3.841, 2.04], [5.762, 5.761, 3.401], [3.837, 5.765, 4.756], [3.817, 3.841, 6.102], [5.762, 3.841, 7.482], [5.762, 5.785, 8.862], [3.837, 5.765, 10.207]]}}, "superlattice_before_relaxing": {"cell_A": [[7.682, 0.0, 0.0], [0.0, 7.682, 0.0], [0.0, 0.0, 33.396]], "symbols": ["Si", "Si", "Si", "Ge", "Ge", "Si", "Ge", "Ge", "Ge", "Ge", "Ge", "Si", "Ge", "Ge", "Ge", "Si", "Ge", "Si", "Ge", "Ge", "Ge", "Ge", "Ge", "Ge", "Si", "Ge", "Ge", "Ge", "Ge", "Ge", "Ge", "Si", "Si", "Si", "Si", "Ge", "Ge", "Ge", "Ge", "Si", "Ge", "Si", "Ge", "Ge", "Si", "Ge", "Ge", "Ge", "Si", "Si", "Si", "Si", "Si", "Si", "Si", "Si", "Si", "Si", "Si", "Si", "Si", "Si", "Si", "Si", "Si", "Si", "Si", "Si", "Si", "Si", "Si", "Si", "Si", "Si", "Si", "Si", "Si", "Ge", "Si", "Si", "Si", "Si", "Si", "Si", "Si", "Si", "Si", "Si", "Si", "Si", "Si", "Si", "Si", "Si", "Si", "Si"], "positions_A": [[0.006, 7.657, 0.741], [1.894, 0.012, 2.13], [1.919, 1.895, 3.512], [0.029, 1.912, 4.943], [0.029, 7.656, 6.401], [1.918, 7.669, 7.836], [1.916, 1.889, 9.237], [0.005, 1.88, 10.7], [0.009, 3.863, 0.689], [1.943, 3.827, 2.13], [1.894, 5.788, 3.547], [0.004, 5.77, 4.968], [0.004, 3.867, 6.366], [1.911, 3.853, 7.837], [1.92, 5.793, 9.287], [0.009, 5.797, 10.702], [3.837, 7.655, 0.746], [5.789, 7.67, 2.106], [5.762, 1.891, 3.513], [3.811, 1.905, 4.942], [3.81, 0.001, 6.424], [5.762, 7.673, 7.831], [5.766, 1.917, 9.26], [3.836, 1.935, 10.699], [3.831, 3.869, 0.696], [5.739, 3.854, 2.104], [5.789, 5.793, 3.551], [3.838, 5.776, 4.968], [3.838, 3.839, 6.391], [5.771, 3.851, 7.832], [5.762, 5.767, 9.312], [3.831, 5.751, 10.702], [0.006, 7.657, 12.122], [1.894, 0.012, 13.511], [1.919, 1.895, 14.893], [0.029, 1.912, 16.324], [0.009, 3.863, 12.07], [1.943, 3.827, 13.511], [1.894, 5.788, 14.928], [0.004, 5.77, 16.349], [3.837, 7.655, 12.127], [5.789, 7.67, 13.488], [5.762, 1.891, 14.895], [3.811, 1.905, 16.324], [3.831, 3.869, 12.077], [5.739, 3.854, 13.485], [5.789, 5.793, 14.932], [3.838, 5.776, 16.349], [0.003, 0.0, 17.757], [1.92, 0.0, 19.112], [1.92, 1.917, 20.468], [0.004, 1.917, 21.828], [0.001, 0.0, 23.194], [1.92, 0.0, 24.554], [1.92, 1.92, 25.913], [0.004, 1.917, 27.279], [7.682, 3.841, 17.752], [1.92, 3.841, 19.112], [1.92, 5.765, 20.468], [0.004, 5.765, 21.828], [0.024, 3.841, 23.174], [1.92, 3.841, 24.553], [1.92, 5.762, 25.913], [0.004, 5.765, 27.279], [3.838, 0.0, 17.757], [5.762, 0.0, 19.113], [5.762, 1.921, 20.473], [3.837, 1.917, 21.828], [3.84, 0.0, 23.194], [5.762, 7.682, 24.554], [5.762, 1.897, 25.934], [3.837, 1.917, 27.279], [3.841, 3.841, 17.752], [5.762, 3.841, 19.112], [5.762, 5.761, 20.473], [3.837, 5.765, 21.828], [3.817, 3.841, 23.174], [5.762, 3.841, 24.554], [5.762, 5.785, 25.934], [3.837, 5.765, 27.279], [0.003, 0.0, 28.64], [1.92, 0.0, 29.995], [1.92, 1.917, 31.35], [0.004, 1.917, 32.711], [7.682, 3.841, 28.634], [1.92, 3.841, 29.994], [1.92, 5.765, 31.35], [0.004, 5.765, 32.711], [3.838, 0.0, 28.64], [5.762, 0.0, 29.995], [5.762, 1.921, 31.355], [3.837, 1.917, 32.711], [3.841, 3.841, 28.634], [5.762, 3.841, 29.995], [5.762, 5.761, 31.355], [3.837, 5.765, 32.711]]}, "superlattice_after_relaxing": {"cell_A": [[7.682, 0.0, 0.0], [0.0, 7.682, 0.0], [0.0, 0.0, 33.396]], "symbols": ["Si", "Si", "Si", "Ge", "Ge", "Si", "Ge", "Ge", "Ge", "Ge", "Ge", "Si", "Ge", "Ge", "Ge", "Si", "Ge", "Si", "Ge", "Ge", "Ge", "Ge", "Ge", "Ge", "Si", "Ge", "Ge", "Ge", "Ge", "Ge", "Ge", "Si", "Si", "Si", "Si", "Ge", "Ge", "Ge", "Ge", "Si", "Ge", "Si", "Ge", "Ge", "Si", "Ge", "Ge", "Ge", "Si", "Si", "Si", "Si", "Si", "Si", "Si", "Si", "Si", "Si", "Si", "Si", "Si", "Si", "Si", "Si", "Si", "Si", "Si", "Si", "Si", "Si", "Si", "Si", "Si", "Si", "Si", "Si", "Si", "Ge", "Si", "Si", "Si", "Si", "Si", "Si", "Si", "Si", "Si", "Si", "Si", "Si", "Si", "Si", "Si", "Si", "Si", "Si"], "positions_A": [[0.005, 7.687, 0.71], [1.891, 0.021, 2.107], [1.919, 1.894, 3.503], [0.03, 1.911, 4.939], [0.03, 7.653, 6.397], [1.919, 7.667, 7.834], [1.916, 1.887, 9.237], [0.006, 1.878, 10.707], [0.003, 3.838, 0.668], [1.943, 3.819, 2.109], [1.893, 5.789, 3.524], [0.005, 5.771, 4.954], [0.004, 3.869, 6.36], [1.912, 3.854, 7.836], [1.92, 5.794, 9.29], [0.01, 5.797, 10.709], [3.837, 7.68, 0.722], [5.792, 7.678, 2.086], [5.762, 1.888, 3.509], [3.81, 1.903, 4.937], [3.809, -0.003, 6.419], [5.762, 7.671, 7.83], [5.766, 1.916, 9.263], [3.834, 1.933, 10.705], [3.837, 3.843, 0.677], [5.738, 3.846, 2.094], [5.791, 5.795, 3.531], [3.838, 5.775, 4.953], [3.838, 3.841, 6.385], [5.771, 3.851, 7.831], [5.762, 5.766, 9.317], [3.83, 5.751, 10.709], [0.006, 7.655, 12.135], [1.893, 0.01, 13.53], [1.92, 1.896, 14.913], [0.025, 1.919, 16.345], [0.011, 3.864, 12.079], [1.943, 3.828, 13.528], [1.893, 5.787, 14.956], [-0.001, 5.763, 16.383], [3.837, 7.653, 12.14], [5.79, 7.667, 13.505], [5.761, 1.896, 14.905], [3.815, 1.907, 16.346], [3.829, 3.868, 12.085], [5.738, 3.856, 13.492], [5.79, 5.786, 14.951], [3.843, 5.773, 16.383], [0.002, -0.016, 17.745], [1.914, -0.001, 19.107], [1.917, 1.918, 20.462], [0.004, 1.918, 21.827], [0.0, -0.0, 23.192], [1.921, 0.0, 24.552], [1.921, 1.921, 25.913], [0.004, 1.917, 27.281], [7.686, 3.857, 17.741], [1.918, 3.843, 19.105], [1.92, 5.765, 20.464], [0.002, 5.765, 21.824], [0.024, 3.842, 23.172], [1.921, 3.842, 24.551], [1.921, 5.762, 25.913], [0.004, 5.766, 27.28], [3.839, 0.007, 17.775], [5.768, 0.004, 19.109], [5.765, 1.923, 20.47], [3.837, 1.917, 21.821], [3.841, 0.001, 23.19], [5.761, 7.683, 24.554], [5.762, 1.897, 25.934], [3.837, 1.919, 27.281], [3.838, 3.833, 17.753], [5.764, 3.837, 19.099], [5.762, 5.759, 20.463], [3.839, 5.765, 21.823], [3.818, 3.841, 23.17], [5.761, 3.841, 24.553], [5.762, 5.786, 25.934], [3.837, 5.764, 27.28], [0.005, 0.0, 28.643], [1.924, 0.002, 29.998], [1.923, 1.917, 31.359], [-0.001, 1.891, 32.703], [7.682, 3.842, 28.637], [1.919, 3.84, 29.999], [1.921, 5.767, 31.353], [0.005, 5.794, 32.711], [3.836, -0.0, 28.638], [5.758, 0.001, 29.993], [5.759, 1.916, 31.356], [3.842, 1.935, 32.715], [3.842, 3.843, 28.64], [5.764, 3.842, 30.002], [5.761, 5.768, 31.36], [3.836, 5.747, 32.713]]}, "run_times": ["r²SCAN+rVV10 relaxation of a strained layer in VASP, 2 runs (32 atoms): 702 to 1,922 s each on 16 vCPUs (AMD EPYC, Intel Xeon).", "r²SCAN and HSE06 levels of a strained layer in VASP, 2 runs (32 atoms): 730 to 4,224 s each on 16 vCPUs (AMD EPYC).", "r²SCAN levels of a strained layer, without and with spin–orbit coupling, in VASP, 2 runs (32 atoms): 376 to 756 s each on 16 vCPUs (AMD EPYC, Intel Xeon).", "r²SCAN relaxation of the superlattice in VASP (96 atoms): 304 s on 60 vCPUs (Intel Xeon)."]}